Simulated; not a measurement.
{"formula": "La2MgTiO6", "space_group": "P2_1/c", "property": "point defect", "of": {"defect": "O vacancy", "site": ["O", "4e", 0.3341, 0.2212, 0.0421]}, "method": {"name": "HSE06 supercell at one k-point, with the atoms held where r²SCAN left them after a search in PBEsol, and corrected for its size", "program": "VASP 6.6.1, with our DFT code for the band gap and the permittivities, and pydefect 0.10.1 for the correction", "known_error": "Seven anion vacancies' levels were 0.5 eV from measured ones on average."}, "notes": ["In such a compound of Ti, HSE06's gap may be too wide as well as too narrow, and the levels' depths err with it.", "The remaining notes are on the crystal's structure and ground state.", "In a wide-gap oxide of Ti, V, Nb, Ta, Mo or W, the gap in r²SCAN is typically 0 to 15% below the measured edge of absorption, by our tests."], "caution": "Some of these results are doubtful; see the notes after them.", "values": {"host_band_gap_eV": 4.94, "stable_charges": [2, 1, 0], "further_charges_may_be_stable": true, "transition_levels": [{"charges": "+2/+1", "above_valence_band_eV": 3.38, "below_conduction_band_eV": 1.56}, {"charges": "+1/0", "above_valence_band_eV": 4.02, "below_conduction_band_eV": 0.92}]}, "structure": {"cell": {"a": 5.559, "b": 5.587, "c": 9.624, "beta": 125.19}, "sites": [["La", "4e", 0.2562, 0.032, 0.7495], ["Mg", "2a", 0, 0, 0], ["Ti", "2d", 0.5, 0, 0.5], ["O", "4e", 0.1795, 0.0172, 0.257], ["O", "4e", 0.2635, 0.7087, 0.0404], ["O", "4e", 0.3341, 0.2212, 0.0421]], "relaxed_in": "r²SCAN", "starting_structure": "a measured one from the Crystallography Open Database"}, "ground_state": {"method": "r²SCAN", "program": "our DFT code", "energy_above_hull_meV_per_atom": 0, "magnetic_order": "none"}, "notes_on_the_results": {"notes": ["Charges from +2 to 0 were calculated, in a supercell of 80 atoms whose images lie 11.1 Å apart. There, at one mean-value k-point, away from Γ, VASP relaxed eight defect structures with PBEsol, and then, with r²SCAN, the best at each charge that the defect held. A relaxation stops, often at its first step in the second functional, once it is predicted to gain under 4 meV more in the first or 8 meV in the second, and that gain is counted. One that runs out of steps may have up to 50 meV left. The size correction (after Kumagai and Oba) uses a static permittivity of 30 to 33 by axis. Of three sites it is on the one that is lowest at a charge of +2, by 0.05 and 0.07 eV in PBEsol. Its other charges were started only there, and on another site its levels may differ.", "VASP then ran HSE06 on three of the defect's structures and on the perfect cell, with the atoms held. Those are the states that were stable in r²SCAN or might become so, and the hybrid hasn't tested any other charge. The valence-band top is the perfect cell's highest level, moved by r²SCAN's step from its k-point to the true top, and the gap of 4.9 eV is HSE06's by our DFT code.", "As the Fermi level rises through the gap, the defect's charge goes from +2 to +1, then 0. (+2/+1) lies 3.38 eV above the valence-band top and 1.56 eV below the conduction-band bottom. (+1/0) lies 4.02 eV above the valence-band top and 0.92 eV below the conduction-band bottom. No negative state was found to be stable in the gap.", "Counting from the valence-band top, the study from r²SCAN's energies, in the same gap, has (+2/+1) at 3.36 eV; (+1/0) at 4.00 eV.", "At a charge of +2, its nearest Ti (at first 1.97 Å away) moves about 0.2 Å outwards, and its nearest Mg (at first 2.07 Å away) moves about 0.15 Å outwards. At a charge of +1, with one unpaired electron and 47% of the atoms' spin on one Ti and one La, its nearest Ti (at first 1.97 Å away) moves about 0.1 Å outwards, and its nearest Mg (at first 2.07 Å away) moves about 0.1 Å outwards. At a charge of 0, its nearest Ti (at first 1.97 Å away) moves about 0.05 Å outwards, and its nearest Mg (at first 2.07 Å away) moves by under 0.05 Å on average.", "No run was made at a negative charge, since the search stops where PBEsol shows no level of the defect's own for more electrons, so such a state isn't ruled out."]}, "run_times": {"this_property": ["Our DFT code, r²SCAN single point (20 atoms, 36 k-points): 18 s on 4 vCPUs (AMD EPYC).", "Our DFT code, HSE06 single point with band energies (20 atoms, 24 k-points, bands at 3 k-points): 62 s on 16 vCPUs (AMD EPYC).", "Our DFT code, r²SCAN single point with band energies (20 atoms, 72 k-points, bands at 4 k-points): 31 s on 4 vCPUs (AMD EPYC).", "Our DFT code, r²SCAN DFPT Γ-point phonons, permittivity and Born charges with their ground state (20 atoms, 36 k-points, further k-points of its own for the field's response): 52 s on 16 vCPUs (AMD EPYC).", "pydefect, finite-size charge corrections, 9 runs: 2 to 3 s each on 4 vCPUs, summing to 20 s.", "Its runs, timed or not, include those on the perfect crystal, and the semilocal search for the defect's structures."]}}